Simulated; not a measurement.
{"formula": "PdPt5", "space_group": "Cmmm", "property": "orbital make-up of the electronic states", "method": {"name": "r²SCAN, with Löwdin's projections of the states", "program": "our DFT code", "known_error": "In our tests on 61 crystals, our DFT code and VASP agreed within 0.05 eV on a centre and 1 point on a share nine times in ten, but another choice of orbitals often changes a share by 10 to 60% of itself, and typically moves a centre by 0.1 eV, or by 0.3 for an early metal's d and 0.7 for a metal's p."}, "notes": ["Our DFT code projects the states on free atoms' orbitals, made orthogonal by Löwdin's method, and our own script averages over energy, so counts and shares are approximate.", "A shell's centre is the mean energy of the middle 80% of its filled states, over all its element's atoms, and its marks are the means around their 10% and 90% points. Its count includes its share of the bonds, so a formally empty shell has one too.", "Energies are from the Fermi level, and states are counted down to −12 eV. A shell may have gaps between its marks, so its centre is a mean and needn't be a level. Weight in a distant band can pull a mark far out, and the centre too.", "Densities of states are of both spins, and are converged to about 5%, except beside narrow peaks and in dips. Those at the Fermi level are averaged over about 0.1 eV, so beside a steep edge they take in its tail.", "The rest of the states lies in shells that aren't named, such as most elements' outer s, or in no orbital, as between the atoms. Most metals' empty p shells aren't projected on, so their neighbours' counts and shares take in part of that weight.", "These states are calculated without spin–orbit coupling, which would split Pt 5d."], "structure": {"cell": {"a": 4.76, "b": 14.283, "c": 2.72}, "sites": [["Pd", "2a", 0, 0, 0], ["Pt", "2c", 0.5, 0, 0.5], ["Pt", "4i", 0, 0.3359, 0], ["Pt", "4j", 0, 0.1678, 0.5]], "relaxed_in": "r²SCAN", "starting_structure": "a calculated one from the Alexandria database"}, "values": {"filled_shells": {"Pd 4d": {"electrons_per_atom": 9.2, "centre_eV": -2.77, "lower_mark_eV": -5.2, "upper_mark_eV": -0.8}, "Pt 5d": {"electrons_per_atom": 8.9, "centre_eV": -3.34, "lower_mark_eV": -6.0, "upper_mark_eV": -0.9}}, "states_at_the_fermi_level_per_eV_per_atom": 1.18, "mean_states_per_eV_per_atom_in_ranges_from_the_fermi_level": {"−1.5 to 0 eV": 1.49, "−0.3 to 0 eV": 1.05, "0 to 0.3 eV": 1.2, "0 to 1.5 eV": 0.56}, "shares_at_the_fermi_level_percent": {"Pt 5d": 77, "Pd 4d": 16, "the rest": 7}, "states_at_the_fermi_level_per_eV_per_atom_of_its_element": {"Pd 4d": 1.1, "Pt 5d": 1.1}}, "ground_state": {"method": "r²SCAN", "program": "our DFT code", "energy_above_hull_meV_per_atom": 16, "magnetic_order": "none"}, "notes_on_the_results": {"notes": ["Within 1.5 eV of the Fermi level the density of states, per eV and atom and averaged over about 0.1 eV, is highest (2.82) at −1.45 eV. It stays above half of that from −2.08 to −0.93 eV, which reaches beyond those 1.5 eV. Within 1.5 eV of the Fermi level it is lowest (0.25) at +1.15 eV."]}, "run_times": {"this_property": ["Our DFT code, r²SCAN single point with density of states (6 atoms, 832 k-points, 5,400-point k-mesh for the density of states): 21 s on 16 vCPUs (AMD EPYC)."]}}